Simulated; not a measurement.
{"formula": "YbPO4", "space_group": "I4_1/amd", "property": "a calculation that gave no result", "of": "the electronic and static permittivities, Born charges and optical vibrations at Γ", "method": {"name": "the dielectric response, starting from the crystal as relaxed in r²SCAN", "program": "our DFT code", "in_general": "Perturbation theory gives the electronic permittivity and, except in most magnets, the Born charges. Where it can't take the ground state's functional, another stands in. Harmonic vibrations give the ions' part. Against measurements, r²SCAN's electronic permittivity was typically 5% off (HSE06's 2%), at worst 31% high or 66% low, and the top frequency 3%. Across 120 crystals, r²SCAN's static permittivity was typically 4% off below 20, and 21% above. Our DFT code gives the electrons' response and force constants. A repeat uses VASP. Our own scripts take slopes where runs give only forces or Berry phases, impose symmetry and sum rules, find the modes, and apply Gonze and Lee's formulas."}, "notes": ["Its times may leave out other runs that it had begun."], "structure": {"origin_choice": 2, "cell": {"a": 6.823, "c": 5.974}, "sites": [["Yb", "4a", 0, 0.75, 0.125], ["P", "4b", 0, 0.25, 0.375], ["O", "16h", 0, 0.0738, 0.2138]], "relaxed_in": "r²SCAN", "starting_structure": "a measured one from the Crystallography Open Database"}, "notes_on_the_results": {"notes": ["The electrons did not reach self-consistency."]}, "run_times": {"this_calculation": ["Our DFT code, r²SCAN finite-difference Γ-point phonons with their ground state, with its SCF unconverged (24 atoms, 96 k-points, spin-polarised): 7.1 min on 16 vCPUs (AMD EPYC).", "Our DFT code, r²SCAN single point with Berry-phase polarisation, 4 runs (24 atoms, 196 k-points, spin-polarised): 2.0 to 7.1 min each on 16 vCPUs (AMD EPYC), summing to 19 min.", "Our DFT code, r²SCAN single point with Berry-phase polarisation, with its SCF unconverged, 34 runs (24 atoms, 196 k-points, spin-polarised): 3.1 to 14 min each on 16 vCPUs, summing to 3.2 h.", "Together these used 59 vCPU-hours."]}}